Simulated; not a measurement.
{"formula": "Cs2LaPrSe4", "space_group": "P2/m", "property": "electric field gradients and quadrupole couplings", "method": {"name": "r²SCAN+rVV10", "program": "our DFT code", "known_error": "In our tests on 74 crystals, 83 quadrupole couplings of various elements lay typically 10% from the measured ones, and within 25% four times in five, though small ones can be far off."}, "notes": ["The gradients are for atoms at rest. Vzz is the tensor's principal value of largest size. A coupling is the size of eQVzz/h, for the isotope's tabulated quadrupole moment Q (Stone, IAEA, INDC(NDS)-0833, 2021). A site's number counts its element's sites in the structure's order.", "Any hyperfine field from the 4f moments of Pr is left out.", "The remaining notes are on the crystal's structure and ground state.", "Pr is calculated as trivalent, with its 4f electrons held in the core, so their moment and levels are left out. Its PAW file is pslibrary's, regenerated with an added f projector that was set by agreement with VASP.", "The gap in r²SCAN+rVV10 is usually too narrow, but the 4f levels that are left out, above all Pr's and Tb's, can really lie inside a wide gap, and make the real one narrower still."], "values": {"sites": {"Cs1": {"Vzz_1e21_V_per_m2": -11.6, "asymmetry": 0.01, "isotope": "133Cs", "quadrupole_coupling_size_MHz": 0.961, "highest_NQR_line_MHz": 0.206}, "Cs2": {"Vzz_1e21_V_per_m2": -12.0, "asymmetry": 0.01, "isotope": "133Cs", "quadrupole_coupling_size_MHz": 0.998, "highest_NQR_line_MHz": 0.214}, "La": {"Vzz_1e21_V_per_m2": 4.2, "asymmetry": 0.01, "Vzz_axis": "at 59° to its shortest bond (to Se)", "isotope": "139La", "quadrupole_coupling_size_MHz": 20.9, "highest_NQR_line_MHz": 4.48}, "Pr": {"Vzz_1e21_V_per_m2": null}, "Se1": {"Vzz_1e21_V_per_m2": 1.21, "asymmetry": 0.65}, "Se2": {"Vzz_1e21_V_per_m2": -1.22, "asymmetry": 0.37}}}, "structure": {"cell": {"a": 7.655, "b": 4.419, "c": 8.716, "beta": 107.02}, "sites": [["Cs", "1a", 0, 0, 0], ["Cs", "1e", 0.5, 0.5, 0], ["La", "1f", 0, 0.5, 0.5], ["Pr", "1g", 0.5, 0, 0.5], ["Se", "2m", 0.2333, 0, 0.6936], ["Se", "2n", 0.2708, 0.5, 0.3066]], "relaxed_in": "r²SCAN+rVV10", "starting_structure": "a calculated one from the Alexandria database"}, "ground_state": {"method": "r²SCAN+rVV10", "program": "our DFT code", "energy_above_hull_meV_per_atom": 1, "magnetic_order_without_4f_moments": "none"}, "notes_on_the_results": {"notes": ["In 10²¹ V/m², Vzz comes out as +3.59 (asymmetry 0.07) at Pr. That isn't given as a value, since the 4f electrons are frozen as a round shell, which leaves out their own gradient."]}, "run_times": {"this_property": ["Our DFT code, r²SCAN+rVV10 single point with electric field gradients (8 atoms, 140 k-points): 53 s on 4 vCPUs (Intel Xeon)."]}}